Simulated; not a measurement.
{"formula": "TaNbWMn", "space_group": "P4mm", "property": "optical response and colour of a metal", "method": {"name": "r²SCAN", "program": "dft", "known_error": "In our tests on 21 metals, its reflectance near 633 nm missed the measured one by 4 percentage points in the median, but by 19 to 28 in copper, TiN and AuAl₂, and in an earlier test by 38 in VN."}, "notes": ["The spectrum is that of independent particles, without local fields or spin–orbit coupling. The free electrons' damping isn't calculated, but taken as 0.1 eV. The transitions between bands are smeared by 0.1 eV, and their lifetimes, which would smooth peaks and dips, are left out.", "A reflectance is a flat surface's at normal incidence, and the colour is that of its mirror reflection in daylight. They and ε are means over polarisations. The film is free-standing and has that mean ε, and the sunlight is AM1.5G. The sphere is far smaller than the wavelength, and a value for a range is a mean over photon energy.", "The lowest plasmon is taken as the first energy at which ε₁ rises through zero with an ε₂ under 2, or under 5 if that zero is sharp. The strongest peak of energy loss can lie far higher. Over 8 eV ε₁ often grazes zero, so the plasmon can be many eV wide, and another zero could have counted. Its energy hasn't been tested against measurement."], "structure": {"cell": {"a": 3.146, "c": 6.307}, "sites": [["Ta", "1a", 0, 0, 0], ["Nb", "1a", 0, 0, 0.479], ["W", "1b", 0.5, 0.5, 0.739], ["Mn", "1b", 0.5, 0.5, 0.2388]], "relaxed_in": "r²SCAN", "starting_structure": "a calculated one from the Alexandria database"}, "values": {"unscreened_plasma_energy_of_free_electrons_eV": 6.11, "least_unscreened_plasma_energy_over_polarisations_eV": 5.82, "polarisation_of_plasmon_and_onset": "none, as they are those of the mean ε", "lowest_plasmon_eV": 23.09, "interband_onset_eV": null, "reflectance_percent": {"450 nm": 57, "550 nm": 55, "633 nm": 56, "650 nm": 57}, "permittivity_at_633_nm": {"ε1": 2.8, "ε2": 26}, "interband_ε2": {"0.5 eV": 26, "0.75 eV": 29, "1 eV": 41, "1.25 eV": 34, "1.5 eV": 29, "2 eV": 26, "3 eV": 23, "5 eV": 16}, "colour_CIELAB": {"L*": 79, "a*": 1, "b*": -1, "C*": 2}, "sunlight_absorbed_by_an_opaque_piece_percent": 38, "daylight_through_a_10_nm_film_percent": 17, "width_of_hyperbolic_range_eV": 0.0, "absorption_of_a_small_sphere_in_water_um2_per_um3": {"400 to 700 nm": 10, "700 to 1350 nm": 4.3}, "mean_interband_ε2_from_800_to_2500_nm": 32}, "ground_state": {"method": "r²SCAN", "program": "dft", "energy_above_hull_meV_per_atom": 91, "magnetic_order": "none"}, "notes_on_the_results": {"notes": ["The free electrons' plasma energy is 6.11 eV (6.3 across c and 5.8 along c). The mean ε₁ first rises through zero at 1.61 eV, but with an ε₂ of 29 that is too damped to count as a plasmon. The lowest zero that is sharp, or has little loss, is the plasmon at 23.09 eV.", "Up to 8 eV, the mean ε₂ of the transitions between bands has a local peak of 41 at 1.0 eV. It is already over 1 at 0.3 eV, the lowest energy that is looked at, so no onset is given. A clear window, in which it stays under 1 just above the plasmon, is looked for only where the plasmon lies under 5 eV.", "The absorption of a small sphere of it in water has no strong, clear peak between 0.5 and 5 eV, but rises to 33 μm² per μm³ by 5 eV. The sphere's plasmon needs ε₁ near −3.5 and a small ε₂.", "From 1.45 eV to 1.83 eV, ε₁ is negative for one polarisation and positive for another, and that is the widest of several such stretches. But to count as hyperbolic it has to be larger in size than ε₂ in both, and no such range is 0.05 eV wide. Within that stretch it comes nearest at 1.57 eV, where ε is −1.5 + 30i across c and 1.5 + 29i along c."]}, "run_times": {"this_property": ["r²SCAN single point with independent-particle optics (4 atoms, 968 k-points, 484-point k-mesh for the optics, 68 bands, k·p interpolation between the k-points): 44 s on 4 vCPUs (AMD EPYC)."]}}